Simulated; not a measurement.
{"formula": "BaCr2As2", "space_group": "I4/mmm", "property": "surface energy and work function", "of": {"face": "(0 0 1)", "termination": "half a plane of Ba, with As at 1.82 Å beneath it as cut"}, "method": {"name": "r²SCAN on a slab", "program": "dft", "known_error": "In our r²SCAN tests on four faces of Fe and Ni, work functions were 0.25 to 1.0 eV too low, and Fe's mean surface energy matched measurement; other magnets' are untested."}, "notes": ["The slab was started in the crystal's magnetic order, and no other was tried at the face.", "The surface stress is rough: in our test on one face of a metal, it went from 0.8 to 1.9 N/m with the mesh and the thickness.", "The moments are sizes, for each element's outermost atoms, however deep those lie. Each is within a sphere whose radius is about 0.4 of its atom's shortest bond, so a change in that bond at the face changes the value by that alone.", "The cut leaves half of one plane on each side, and a face that ends in a whole plane can have very different values.", "The cut breaks 22.9 Ba–As (3.47 Å) bonds per nm², for the two new faces together.", "The slab is bare and stoichiometric. A learned potential (PET-OMat) chose its cut and starting positions, from which r²SCAN relaxed it. A reconstruction may have been missed, and no other thickness was tried.", "The remaining notes are on the crystal's structure and ground state.", "r²SCAN can give a metal moments that are too large, or that the real one lacks, and can choose the wrong order.", "r²SCAN's large moments on Cr made several metals' volumes over 5% too large in our tests."], "values": {"surface_energy_J_per_m2": 0.71, "work_function_eV": 1.4, "tensile_surface_stress_averaged_over_directions_N_per_m": 0.5, "outer_atoms_move_out_from_slab_middle_A": {"Ba": -0.46}, "moment_within_spheres_of_topmost_atoms_μB": {"Cr": 3.18}, "their_moment_within_spheres_in_the_crystal_μB": {"Cr": 3.17}}, "structure": {"cell": {"a": 4.177, "c": 12.958}, "sites": [["Ba", "2a", 0, 0, 0], ["Cr", "4d", 0, 0.5, 0.25], ["As", "4e", 0, 0, 0.3595]], "relaxed_in": "r²SCAN", "starting_structure": "a calculated one from the Materials Project", "slab": {"atoms": 20, "thickness_A": 13.0, "surface_cell": {"a": 5.91, "b": 5.91, "gamma": 90.0}}}, "ground_state": {"method": "r²SCAN", "program": "dft", "energy_above_hull_meV_per_atom": 0, "magnetic_order": "antiferromagnetic"}, "run_times": {"this_property": ["The learned potential PET-OMat, first guess at the structure, which DFT may not use (10 atoms): 7 s on 4 vCPUs (Intel Xeon).", "The learned potential PET-OMat, screening and relaxations of candidate slabs, 3 runs (at most 96 atoms): from 52 s (1 face) to 1.8 min (12 faces) on 16 vCPUs, summing to 4.1 min.", "r²SCAN relaxation in a fixed cell, 4 runs (spin-polarised, cell with vacuum, 5 steps): from 37 s (20 atoms, 49 k-points) to 4.2 min (60 atoms, 15 k-points) on 16 vCPUs (AMD EPYC), summing to 6.9 min.", "r²SCAN single point, 8 runs (spin-polarised): from 27 s (10 atoms, 858 k-points) to 5.0 min (60 atoms, 28 k-points, cell with vacuum) on 16 vCPUs (AMD EPYC), summing to 11 min.", "Together these used 5.9 vCPU-hours.", "These runs were for 4 cuts of its faces together."]}}